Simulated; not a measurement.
{"formula": "BaMg2Si2", "space_group": "P4/nmm", "property": "relaxed structure and formation energy", "method": {"name": "r²SCAN", "program": "dft", "known_error": "On alloys and other crystals with few anions or none in our tests, it missed measured formation enthalpies by 0.05 eV per atom and volumes by 1.5% on average. Its competing phases and elements may have used any of our builds. Put on one zero, their energies agreed within 0.13 meV per atom in nine of ten, but about one magnetic run in fifty ended in another state."}, "notes": ["A learned potential took the relaxation's first steps, and DFT finished it. No distortion of lower symmetry was looked for, except any that an order of spins or orbitals brings, so the crystal may be unstable against one.", "The hull is built from a list of measured and predicted phases of these elements, in the same method. Most of those were relaxed by a learned potential and then loosely by DFT, which in a few left the potential's cell as it was.", "The states at the Fermi level are averaged over about 0.1 eV.", "A label such as Ba1 counts that element's sites, in the structure's order.", "The formation energy is relative to bcc Ba, hcp Mg and diamond Si."], "values": {"formation_energy_eV_per_atom": -0.379, "energy_above_hull_meV_per_atom": 24, "cohesive_energy_eV_per_atom": 3.34, "band_gap_eV": 0.0, "states_at_fermi_level_per_eV_per_atom": 0.17, "unenhanced_sommerfeld_coefficient_mJ_per_K2_per_mol_of_atoms": 0.4, "density_g_per_cm3": 3.34, "volume_Å3_per_atom": 24.09, "magnetic_order": "none", "dimensions_of_bonding": 3, "is_polar": false, "nearest_neighbours_Å": {"Si–Si": 2.44, "Mg–Si": 2.71, "Ba–Si": 3.48, "Ba–Mg": 3.52}, "neighbours": {"Ba1": "8 Si (4 at 3.48 and 4 at 3.54 Å) and 8 Mg (4 at 3.57 and 4 at 3.67 Å) [1 more Si at 4.16 Å]", "Ba2": "8 Mg (4 at 3.52 and 4 at 3.73 Å) and 8 Si (4 at 3.54 and 4 at 3.60 Å)", "Mg1 and Mg3": "4 Si at 2.74 to 2.81 Å, 4 Mg at 3.29 Å and 4 Ba at 3.57 to 3.73 Å", "Mg2": "5 Si (1 at 2.71 and 4 at 2.72 Å) and 4 Ba at 3.52 Å", "Si1": "4 Mg at 2.72 Å, 4 Si at 3.29 Å and 4 Ba at 3.54 Å", "Si2": "5 Mg (1 at 2.71 and 4 at 2.74 Å) and 4 Ba at 3.60 Å [1 more Ba at 4.16 Å]", "Si3 and Si4": "1 Si at 2.44 Å, 4 Mg at 2.78 to 2.81 Å and 4 Ba at 3.48 to 3.54 Å"}, "lowest_mixture_of_other_formulas": [{"formula": "Ba2Mg3Si4", "space_group": "C2/m", "share_of_atoms": 0.45, "formation_energy_eV_per_atom": -0.415, "structure_is_from": "the Materials Project"}, {"formula": "BaMg4Si3", "space_group": "P4/mmm", "share_of_atoms": 0.4, "formation_energy_eV_per_atom": -0.339, "structure_is_from": "the Materials Project"}, {"formula": "BaMgSi", "space_group": "P4/nmm", "share_of_atoms": 0.15, "formation_energy_eV_per_atom": -0.477, "structure_is_from": "the Materials Project"}], "energy_above_that_mixture_meV_per_atom": 15}, "measured": ["Measured on BaMg2Si2 (I4/mmm): volume 23.98 Å³/atom (diffraction)."], "structure": {"origin_choice": 2, "cell": {"a": 4.653, "c": 22.255}, "sites": [["Ba", "2c", 0.25, 0.25, 0.1273], ["Ba", "2c", 0.25, 0.25, 0.6201], ["Mg", "2a", 0.75, 0.25, 0], ["Mg", "2c", 0.25, 0.25, 0.4363], ["Mg", "4f", 0.75, 0.25, 0.2492], ["Si", "2b", 0.75, 0.25, 0.5], ["Si", "2c", 0.25, 0.25, 0.3144], ["Si", "2c", 0.25, 0.25, 0.8219], ["Si", "2c", 0.25, 0.25, 0.9314]], "relaxed_in": "r²SCAN", "before_relaxation": {"source": "a guess, made by putting other elements into another crystal's structure, and relaxing or resizing it with learned potentials", "space_group": "P4/nmm", "origin_choice": 2, "cell": {"a": 4.661, "c": 22.178}, "sites": [["Ba", "2c", 0.25, 0.25, 0.1269], ["Ba", "2c", 0.25, 0.25, 0.6204], ["Mg", "2a", 0.75, 0.25, 0], ["Mg", "2c", 0.25, 0.25, 0.4365], ["Mg", "4f", 0.75, 0.25, 0.249], ["Si", "2b", 0.75, 0.25, 0.5], ["Si", "2c", 0.25, 0.25, 0.3144], ["Si", "2c", 0.25, 0.25, 0.8215], ["Si", "2c", 0.25, 0.25, 0.9316]]}}, "notes_on_the_results": {"notes": ["The crystal lies 24 meV per atom above another structure of this formula, a measured one (COD 7222654) in space group I4/mmm. That structure has a formation energy of −0.403 eV per atom and 23.8 Å³ per atom, and is listed with 5 atoms in its primitive cell. On its own mesh of k-points, that structure's gap is zero in r²SCAN.", "The relaxed crystal is itself among the listed phases, one built by analogy with a form of BaMg₂Sn₂.", "No lower state came from starting with parallel or opposed spins.", "It has no gap, as the valence and conduction bands overlap, by at least 0.61 eV."]}, "run_times": {"relaxation_and_ground_state": ["The learned potential PET-MAD, first guess at the structure, which DFT may not use (20 atoms): 17 s on 4 vCPUs (AMD EPYC).", "r²SCAN single point, 7 runs (20 atoms): from 9 s (64 k-points, light settings) to 21 s (64 k-points, spin-polarised, light settings) on 4 vCPUs (AMD EPYC), summing to 95 s.", "r²SCAN single point, 4 runs: from 10 s (20 atoms, 256 k-points) to 20 s (40 atoms, 64 k-points, spin-polarised, light settings) on 16 vCPUs (AMD EPYC), summing to 64 s.", "r²SCAN relaxation (20 atoms, 98 k-points, 6 steps): 13 s on 16 vCPUs (AMD EPYC).", "r²SCAN single point with band energies, 4 runs (20 atoms, 98 k-points): from 10 s (bands at 45 k-points) to 29 s (bands at 200 k-points) on 16 vCPUs (AMD EPYC), summing to 60 s.", "Together these used 44 vCPU-minutes."]}}